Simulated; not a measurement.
{"step": "Ti(N(CH3)2)2Cl2* → Ti(CH3NCH2)(N(CH3)2)Cl2* + H*", "covered_by": "Cl*, 12 in the cell, or 8.8 a nm²", "face": "C54-TiSi₂(111)", "about": "Part of a network of reactions for the thermal atomic layer deposition of TiSi2 on itself. The slab was cut from the crystal at rev-vdW-DF2's lattice (a = 4.805, b = 8.267, c = 8.541 Å), and is 6.9 Å thick, with its lowest 42% of atoms held and Si outermost. In rev-vdW-DF2 it had the lowest surface energy of 26 endings of 9 low-index faces that aren't polar, each in its smallest cell, at chemical potentials midway between those of the film's equilibria with its two neighbouring solids. In rev-vdW-DF2's tests of this slab with Cl, CO and an adatom, a finer k-mesh than the energies' moved an energy of adsorption by up to 0.01 eV (1.1%), a wider cell (where the site was the same) by 0.006 eV (0.5%), and more held layers by 0.04 eV (3.5%), where the percentages are of those energies' mean size. The film is taken to be this form of the crystal, though it may grow in another, or be amorphous.", "method": "Plane-wave PAW DFT in our DFT code. rev-vdW-DF2 made the structures and vibrations, from starts that learned potentials proposed, and r²SCAN+rVV10, optB88-vdW and RPBE are single points on those structures. optB88-vdW is close kin to rev-vdW-DF2, so their agreement shows little. RPBE has no dispersion, so it binds large fragments too weakly, to the slab and to each other. A star marks what is adsorbed. Energies are electronic, with no zero-point energy unless they say so. PET-MAD ran with D3 dispersion. The slab is Ti24Si48, with its lowest 30 atoms held, in a cell of 1.36 nm² by 27.5 Å, with a dipole correction. Its k-mesh is 2×2 shifted for structures and 3×3 for energies, which are extrapolated from a Gaussian smearing of 0.2 eV. Each energy had a search for lower electronic states. rev-vdW-DF2's also tested for a magnet, and the other methods have spin only where it found one. In a bond or a structure the slab's atoms are marked (s) and the layer's (l), and z is from the slab's highest atom under the layer alone. Atoms count as bonded within 1.22 times the sum of their covalent radii plus 0.1 Å, and hollows of different stacking aren't told apart. Wavenumbers are with the slab held still, so by the reduced mass the stretch of a bond to one of its atoms is too low, by up to about half where that atom is much the lighter. The layer is held still too, so the stretch of a heavy atom's bond to one of its light atoms can be several times too low. The layer's copies are spectators, and whatever the equation names is added to them. Every structure has that same count, which stay whole on the slab but are arranged anew, and its energy is taken against the layer alone, as its own search arranged it, which needn't be the lowest way. What is added can squeeze the spectators into the rest of a small cell, which can cost more than on a wide face at this coverage. Only a metal atom that is added, bare or in a complex, may bond to spectators, and not if one of its ligands is their like. Any other bond to one counts as another species, and so as another step. Whether such a layer would form, or last at a process's temperature, isn't tested here. Each reactant and product is at its lowest found, in a cell of its own with the whole layer. But Ti(N(CH3)2)2Cl2* was sought by landing the free molecule, so a lower form may lie behind a barrier. A path may pass through such a form, and the values still count from the given one.", "the_layer_alone_in_rev-vdW-DF2": {"copies_by_their_bonds": {"Cl to 1 Si and 1 Ti": 5, "Cl to 1 Si": 5, "Cl to 1 Si and 2 Ti": 2}, "it_rebuilds_the_face": "It moves atoms of the slab by up to about 1.8 Å."}, "search": "The learned potential PET-MAD began 18 scans and 40 guesses with the bonds half made, tried tops in 64 further arrangements of the spectators, and refined the lowest. DFT tried 3 of its lowest paths, and a lower one may exist. Moves between sites, of the spectators too, are taken to be faster than the step.", "known_errors": ["Against 15 barriers of small molecules on Ru, Rh, Ir and NiAl, derived from measurements (three are those of functionals that match molecular beams, one of them RPBE), the mean absolute error was 0.41 eV (46% of the mean size) in rev-vdW-DF2, 0.50 (55%) in r²SCAN+rVV10, 0.35 (39%) in optB88-vdW and 0.16 (18%) in RPBE. On average rev-vdW-DF2 put the 7 from the gas 0.56 eV (77%) too low, the 5 splittings on the surface 0.29 eV (31%) too low and the 3 recombinations 0.28 eV (22%) too high. In rev-vdW-DF2, 29 differences between them of over 0.2 eV (0.87 on average) were 58% off, and 86% had the right sign. So rev-vdW-DF2 missed our pass mark (0.2 eV and 25%, with differences under 50% off and 85% right in sign). RPBE met it. Trends between faces are barely tested. No measured case had a halogen, a precursor or a large ligand, or was on Mo or a silicide.", "In all 26 whole reactions that were checked against tabulated enthalpies (of metal halides, carbonyls and RuO₄), all four methods put the way from the gaseous precursor to the film too far uphill, by a mean 1.6 to 1.9 eV a molecule (47% to 57% of the mean size). Their spread doesn't show this error, and how it's shared among the steps is unknown.", "That check is of clean faces. Among spectators only two values were checked, water's binding among O on Ru and CO's barrier to burning among O on Rh (with 0.44 of a layer, against the measured 0.5), and the mean absolute error was 0.18 eV (20% of the mean size) in rev-vdW-DF2, 0.33 (37%) in r²SCAN+rVV10, 0.18 (21%) in optB88-vdW and 0.27 (30%) in RPBE. These are too few for a pass.", "A lower arrangement may exist. A fragment that is no step's reactant has seldom had such a start.", "Of 161 random states and tops on covered faces, a search twice as long from another seed found one lower by over 0.1 eV for 29 (18%), by 1.12 eV at most, and only a higher one for 25. It found one for 1 of the 2 that had none.", "In 14 random cases with no spin in the narrower cells, VASP's r²SCAN+rVV10 gave the saddles' heights over their two ends within 0.008 eV of this program's on average (1.0% of their mean size), and 0.04 eV at worst."], "outcome": "The top is a saddle that was converged on DFT's forces, with a negative curvature along its mode. DFT relaxations from its two sides gave the structures before and after it. Those could stop at 0.05 eV/Å, so either may be a shelf and no true minimum.", "top_above_the_reactants_eV": {"covered": {"r²SCAN+rVV10": 1.75, "optB88-vdW": 1.5, "RPBE": 2.26}, "clean": {"rev-vdW-DF2": 1.23, "r²SCAN+rVV10": 1.31, "optB88-vdW": 1.37, "RPBE": 1.34}}, "top_above_the_free_molecule_eV": {"covered": {"r²SCAN+rVV10": 1.14, "optB88-vdW": 0.72, "RPBE": 2.65, "signs": "agree"}, "clean": {"rev-vdW-DF2": -0.5, "r²SCAN+rVV10": -0.54, "optB88-vdW": -0.46, "RPBE": 1.51}}, "rise_of_the_top_from_the_clean_face_eV": {"r²SCAN+rVV10": 1.67, "optB88-vdW": 1.18, "RPBE": 1.14, "signs": "agree"}, "rates": {"about": "By transition-state theory, at kT/h over the highest in free energy of the top and the two sides, with no tunnelling, diffusion or count of equivalent paths. Where two fragments meet, a constant is per site, and is to be multiplied by both coverages. The adsorbate's atoms vibrate harmonically on a rigid slab, with imaginary modes and those under 50 cm⁻¹ raised to that, which understates the entropy of what is loosely bound. They leave out the layer's own vibrations and the entropy of its arrangements. The products apart have no energy here, so no rise to them is counted.", "°C": [200, 300, 400], "forward": {"rev-vdW-DF2_zero_point_change_to_the_top_eV": -0.16, "rev-vdW-DF2_prefactor_over_the_top_at_300_°C_per_s": "9.4e+11", "log10_rate_constant_per_s": {"rev-vdW-DF2": [-1.9, 0.5, 2.3], "r²SCAN+rVV10": [-5.0, -2.0, 0.2], "optB88-vdW": [-2.3, 0.2, 2.0], "RPBE": [-10.4, -6.5, -3.7], "range": [8.5, 7.0, 6.0], "range_without_RPBE": [3.1, 2.5, 2.1]}}, "from_the_gas": {"about": "Of an ideal gas that is trapped at every collision, and then either leaves or takes this step, on 15 sites a nm². It assumes a free way to where the path begins, which may be a ready hole in the layer, so the real chance may be orders of magnitude lower.", "collisions_per_site_and_s_at_10_Pa": [5600.0, 5100.0, 4700.0], "log10_chance_per_collision_if_the_way_in_is_free": {"rev-vdW-DF2": [-14.3, -12.7, -11.5], "r²SCAN+rVV10": [-16.7, -14.7, -13.2], "optB88-vdW": [-12.3, -11.0, -10.0], "RPBE": [-32.8, -28.0, -24.5], "range": [20.5, 17.0, 14.5], "range_without_RPBE": [4.4, 3.7, 3.2]}}}, "in_rev-vdW-DF2": {"apart": {"Ti(N(CH3)2)2Cl2*": "it lies clear of the slab"}, "along_the_path": {"before": {"eV_against_the_top_on_the_structures_mesh": -0.96, "parting_C11–H14_Å": 1.11, "bonded": "it lies clear of the slab"}, "top": {"eV_against_the_top_on_the_structures_mesh": 0.0, "parting_C11–H14_Å": 1.85, "bonded": "H to 1 Si and 1 Ti"}, "after": {"eV_against_the_top_on_the_structures_mesh": -0.15, "parting_C11–H14_Å": 2.67, "bonded": "H to 1 Si and 1 Ti"}}, "at_the_top": {"bonds_to_the_slab_Å": {"H14–Si(s)": [1.79], "H14–Ti(s)": [2.09]}, "own_bonds_Å": {"Ti1–N6": 1.85, "Ti1–N15": 2.0, "C11–N15": 1.32, "N15–C16": 1.47, "Ti1–Cl20": 2.21, "Ti1–Cl21": 2.22}, "bader_charge_e": 0.09, "bader_charges_e": {"Ti1": 1.92, "C2": 0.32, "N6": -1.09, "C7": 0.32, "C11": 0.52, "N15": -1.2, "C16": 0.29, "Cl20": -0.55, "Cl21": -0.56}, "work_function_eV": {"the_layer_alone": 5.43, "with_it": 4.75}, "wavenumbers_cm-1": "538i 26 28 39 51 59 64 77 102 112 117 128 131 162 171 190 199 219 231 310 313 340 381 417 480 554 602 645 714 894 924 932 1029 1046 1060 1073 1098 1099 1117 1215 1240 1354 1383 1388 1408 1413 1419 1430 1433 1433 1453 1486 2907 2910 2932 2970 2972 3006 3016 3026 3029 3033 3143", "to_the_nearest_spectators_Å": ["H12–Cl(l) 2.39", "H12–Cl(l) 2.72", "H3–Cl(l) 2.75"]}}, "notes": ["Ti(N(CH3)2)2Cl2* is bound differently on the clean face (Ti to 2 Si and 1 Ti; N to 1 Si (×2)), so the two faces' values are of unlike states.", "The two faces' tops are bound in unlike ways, so their difference includes a change of path.", "In RPBE the reactant lies above the free molecule at this structure, so barriers and rates from that state mean little there."], "notes_on_the_results": {"doubts": ["Ti(N(CH3)2)2Cl2*, with the layer, moves an atom of the slab by about 2.01 Å, so it doesn't simply lie on the face as that was cut.", "The top, with the layer, moves an atom of the slab by about 1.85 Å, so it doesn't simply lie on the face as that was cut."]}, "run_times": ["a search for a fragment's layers with the learned potential PET-MAD (96 atoms): 2,036 s on 16 vCPUs (AMD EPYC).", "anneals by molecular dynamics, and relaxations with a learned potential, and not DFT (84 atoms): 110 s on one shared H100.", "relaxations with a learned potential, and not DFT (84 atoms): 1 s on one shared H100.", "rev-vdW-DF2 relaxation of a slab in our DFT code, 5 runs (84 atoms): 70 to 115 s each on 16 vCPUs (AMD EPYC).", "rev-vdW-DF2 single point on a slab in our DFT code, with a search for lower electronic states, 4 runs (84 to 105 atoms): 32 to 538 s each on 16 vCPUs (AMD EPYC, Intel Xeon).", "a search for a fragment's poses with the learned potential PET-MAD (93 atoms): 564 s on 16 vCPUs (AMD EPYC).", "a search for a step's saddles with the learned potential PET-MAD, 2 runs (93 to 105 atoms): 1,083 to 1,621 s each on 16 vCPUs (AMD EPYC).", "a search for a fragment's poses among spectators with the learned potential PET-MAD (105 atoms): 1,001 s on 16 vCPUs (Intel Xeon).", "rev-vdW-DF2 search for a saddle and its ends in our DFT code, with the learned potential PET-MAD choosing the steps (105 atoms): 1,018 s on 16 vCPUs (AMD EPYC).", "r²SCAN+rVV10 single point on a slab in our DFT code, with a search for lower electronic states, 2 runs (84 to 105 atoms): 217 to 218 s each on 16 vCPUs (AMD EPYC).", "optB88-vdW single point on a slab in our DFT code, with a search for lower electronic states, 2 runs (84 to 105 atoms): 62 to 69 s each on 16 vCPUs (AMD EPYC).", "RPBE single point on a slab in our DFT code, with a search for lower electronic states, 2 runs (84 to 105 atoms): 43 to 138 s each on 16 vCPUs (AMD EPYC, Intel Xeon).", "rev-vdW-DF2 force constants of an adsorbate by finite differences in our DFT code, 4 runs (105 atoms): 429 to 795 s each on 16 vCPUs (AMD EPYC, Intel Xeon)."]}